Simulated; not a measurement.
{"material": "amorphous SiO₂/largely crystalline HfO₂ with an oxide layer of 50% Al and 50% Dy, at 3.6×10¹⁴ cations/cm²", "family": "thinner and thicker dipole layers between amorphous silica and largely crystalline hafnia", "design": {"dopant": "Al", "codopant": "Dy", "share": 50, "cations": 4}, "added_cations_1e14_per_cm2": {"Al": 1.81, "Dy": 1.81}, "method": "Learned potentials made this structure. NEP89 quenched the two films, and PET-MAD relaxed them, and then, with every mass set to 25 u, melted the middle of the stack at 5000 K, held it at 3200 K for 4.5 ps, cooled it to 1400 K in 9 ps and then to 100 K, and relaxed it. r²SCAN in our DFT code at 500 eV (PAW, Γ point, dipole correction) then relaxed it for up to 12 steps, towards 0.12 eV/Å. Atoms tagged 0 stayed where the potentials put them, and those tagged 2 moved as one body. The undoped stacks' and crystalline oxides' values were calculated beforehand in our DFT code, with the same PAW files. A threshold shift is the vacuum step of a blank, which is the same stack with a layer of HfO₂, less this stack's. The learned potential is poor for open 4f shells, so it melted Y in place of Dy, and only the DFT relaxation tells the two apart. There Dy is trivalent, with its 4f electrons held in the core, so their levels are left out of the gap. The blank's layer has as many cations as this one. What HSE06 adds to the blank is taken from a blank with eight. No cell was tested for whether bonds still join the silica to the hafnia.", "check_against_measurements": "At this dose the method failed its check. With La, Al and Y, mean shifts from the blank were 0.165 V off, where predicting no shift gives 0.166, though the three came out in the measured order. From the stack with no layer, which wasn't the check's zero, they were 0.05 V off. The measured values were interpolated or scaled from other doses, and the other elements and quantities are unchecked at this one. Measured with Al alone, in other stacks: +40 mV for each 10¹⁴/cm² (Suarez-Segovia et al., IEEE Electron Device Letters), and +0.12 V for 0.56 nm of its oxide (Zheng et al., IEEE Transactions on Electron Devices, 2022). Measured with Dy alone, in other stacks: about −0.25 V from a 1 nm cap, of which an unknown share reached the interface (Van Elshocht et al., Journal of Vacuum Science and Technology B 27, 209, 2009).", "limits": "There is no silicon channel, gate metal or fixed charge, and the layer was put at the interface by hand. The potentials have no explicit long-range electrostatics. PET-MAD's energies favour large dipoles more than r²SCAN's do, so it probably exaggerates differences between layers. The slab's free faces can set its gap. The melt's height is fixed by an assumed volume for each oxide, which the added thickness mostly repeats.", "note": "This is one small glass. Its step scatters from glass to glass by 0.6 to 1.2 V, depending on the layer, so only the mean of many is a prediction. A state's shares are as our DFT code divides it among the atoms, and another division would give other shares.", "caution": "Some of these results are doubtful; see the notes after them.", "zero_of_the_shifts": "The blank only adds HfO₂ to HfO₂, which should shift nothing, yet its vacuum step lies 0.21 ± 0.05 V from that of the stack with no layer, for an unknown cause. So the zero of these shifts is unsure by about that much, and those from the blank were mostly more negative than the measured ones. This layer's mean shift is negative from the blank and positive from the stack with no layer, so the calculation doesn't show which way it moves a threshold.", "threshold_shift_of_all_cells_V": {"mean": -0.112, "standard_error": 0.088, "cells": 124, "mean_from_the_stack_with_no_layer": 0.103}, "r2SCAN": {"vacuum_step_hafnia_less_silica_eV": -1.622, "slab_gap_eV": 4.36, "highest_filled_state_shares": {"O": 0.95, "Si": 0.0, "Hf": 0.04, "Al": 0.01, "Dy": 0.0}, "lowest_empty_state_shares": {"O": 0.4, "Si": 0.0, "Hf": 0.6, "Al": 0.0, "Dy": 0.0}, "threshold_shift_V": 0.024, "largest_force_left_eV_per_angstrom": 0.098, "dopants": {"Al": {"effective_coordination_number": 3.87, "oxygen_bond_angstrom": 1.76, "share_of_its_oxygens_on_Si": 0.5, "share_of_its_oxygens_on_Hf": 0.5}, "Dy": {"effective_coordination_number": 4.69, "oxygen_bond_angstrom": 2.229, "share_of_its_oxygens_on_Si": 0.78, "share_of_its_oxygens_on_Hf": 0.56}}, "Si_O_Si_bridges": 42, "oxygens_on_one_Si": 12, "O_O_bonds": 0}, "structure_from_the_learned_potentials": {"cell_angstrom": [10.5, 10.5, 28.0], "elements": "O O Si O O Si O Si Si O O O Si O O O O O O O O O O Si O O O O O Si Si O Si Si O O O O Si O O O O Si Si O Si Si Si O O Si Si O Si O O O Si O O O Si O Si O O Si O O O Si O O Hf O O O Hf O Hf O O O O O O Hf O O Hf O O O O O Hf O Hf O Hf O Hf O Hf Hf O Hf Hf Hf O Hf O O Hf O O Hf O Hf O Hf O O O O O O O O Hf Hf O Hf O O O O Hf O Hf O O O O O Al O Al O Dy O Dy O", "tags": "1011100100000111101111000110011001011110001000101000001011010010000110101212212112111221121111211222112222122221212121221122122111121112222112121111111111", "positions_angstrom": [[6.046, 5.996, 13.556], [4.267, 9.809, 8.974], [2.444, 1.114, 12.108], [3.202, 2.52, 16.715], [0.945, 1.346, 12.708], [1.011, 0.326, 6.926], [6.202, 9.382, 7.053], [6.584, 0.102, 11.843], [4.406, 6.244, 7.395], [1.91, 1.123, 5.825], [3.037, 5.492, 7.786], [6.726, 3.792, 5.366], [10.164, 8.204, 6.814], [1.096, 6.363, 10.214], [8.458, 2.71, 17.347], [7.81, 9.588, 11.378], [8.091, 3.014, 12.002], [7.624, 4.59, 7.784], [2.788, 8.806, 10.618], [6.794, 0.726, 13.297], [3.561, 2.193, 12.412], [2.417, 0.798, 10.512], [8.337, 10.475, 8.044], [10.288, 6.881, 9.355], [7.386, 8.302, 9.092], [1.853, 3.971, 9.519], [6.69, 7.318, 11.494], [5.408, 3.419, 7.647], [9.9, 5.67, 8.349], [3.783, 9.044, 11.889], [5.898, 7.48, 12.913], [10.489, 1.35, 7.632], [3.357, 1.663, 6.352], [1.986, 5.062, 10.731], [8.288, 2.269, 6.712], [1.331, 4.391, 12.095], [3.534, 5.235, 11.146], [0.451, 6.363, 16.667], [7.804, 8.135, 10.639], [9.252, 4.658, 5.862], [2.946, 2.609, 7.633], [0.332, 9.541, 6.2], [4.276, 7.72, 12.658], [2.288, 4.052, 7.961], [7.985, 3.82, 6.393], [8.599, 2.178, 9.348], [7.565, 2.553, 10.566], [4.647, 9.438, 7.432], [2.762, 10.058, 9.522], [0.233, 6.815, 6.179], [1.908, 10.267, 8.151], [6.268, 4.406, 8.637], [8.918, 1.454, 7.95], [4.84, 5.424, 6.029], [1.687, 4.381, 13.668], [10.433, 8.205, 8.428], [2.825, 10.042, 12.869], [6.522, 3.804, 10.112], [7.622, 9.087, 7.707], [9.196, 7.287, 10.524], [4.16, 0.255, 6.579], [5.475, 5.844, 8.604], [0.542, 1.597, 14.299], [4.175, 7.852, 7.185], [10.364, 5.351, 6.817], [8.543, 8.26, 6.654], [1.026, 4.237, 6.96], [1.726, 6.574, 15.548], [6.436, 8.597, 13.927], [4.233, 2.712, 5.435], [6.558, 1.295, 10.726], [5.255, 3.833, 6.051], [8.666, 4.376, 15.12], [6.692, 0.747, 22.574], [6.825, 2.375, 18.496], [6.695, 4.246, 22.584], [1.441, 0.745, 22.575], [8.114, 0.614, 18.58], [2.736, 9.487, 22.206], [0.256, 9.435, 17.145], [6.657, 6.102, 18.517], [9.462, 2.494, 20.815], [5.547, 0.72, 18.933], [0.451, 2.469, 16.996], [5.686, 2.379, 16.853], [9.133, 7.746, 22.627], [6.74, 5.993, 20.622], [4.275, 4.054, 16.007], [6.014, 4.219, 19.012], [6.737, 9.496, 20.617], [1.832, 5.945, 18.493], [0.338, 0.798, 18.953], [2.744, 7.737, 18.382], [5.591, 7.759, 18.994], [6.741, 2.503, 20.62], [2.819, 5.678, 16.392], [9.726, 4.176, 16.936], [1.489, 5.991, 20.622], [2.739, 2.49, 22.208], [6.693, 7.748, 22.576], [6.861, 9.49, 18.526], [8.385, 5.539, 17.578], [7.988, 9.493, 22.201], [4.209, 9.489, 20.815], [0.075, 0.744, 21.101], [7.989, 2.492, 22.205], [5.93, 9.65, 16.752], [7.989, 5.993, 22.208], [2.737, 5.988, 22.21], [0.074, 7.743, 21.102], [3.882, 7.74, 22.633], [4.411, 0.759, 16.993], [3.887, 4.239, 22.634], [7.829, 7.34, 15.786], [5.323, 7.741, 21.105], [0.225, 7.654, 18.981], [4.211, 5.991, 20.822], [9.66, 0.781, 17.218], [1.44, 7.74, 22.578], [0.078, 4.244, 21.105], [2.865, 4.254, 18.678], [1.658, 9.345, 18.58], [9.133, 0.741, 22.626], [9.46, 9.495, 20.809], [5.677, 5.496, 16.716], [3.881, 0.735, 22.628], [1.491, 2.5, 20.621], [3.286, 4.316, 14.124], [0.275, 4.385, 18.772], [2.84, 0.525, 18.288], [7.069, 5.53, 15.258], [5.328, 4.243, 21.109], [2.03, 8.092, 15.163], [1.871, 2.496, 18.405], [1.313, 0.447, 15.093], [4.213, 2.493, 20.821], [1.487, 9.491, 20.619], [9.136, 4.242, 22.628], [5.322, 0.741, 21.103], [8.053, 7.864, 18.601], [9.453, 7.825, 17.232], [1.444, 4.243, 22.583], [8.45, 9.635, 16.446], [9.461, 5.993, 20.818], [3.889, 10.328, 15.422], [5.132, 9.875, 11.608], [7.052, 8.971, 15.508], [0.924, 3.191, 14.463], [2.476, 9.726, 14.705], [9.523, 1.452, 14.888], [7.752, 2.46, 14.05], [5.853, 3.757, 14.625], [4.729, 4.043, 12.445], [1.162, 5.797, 14.253]]}, "structure_after_r2SCAN": {"cell_angstrom": [10.5, 10.5, 28.0], "elements": "O O Si O O Si O Si Si O O O Si O O O O O O O O O O Si O O O O O Si Si O Si Si O O O O Si O O O O Si Si O Si Si Si O O Si Si O Si O O O Si O O O Si O Si O O Si O O O Si O O Hf O O O Hf O Hf O O O O O O Hf O O Hf O O O O O Hf O Hf O Hf O Hf O Hf Hf O Hf Hf Hf O Hf O O Hf O O Hf O Hf O Hf O O O O O O O O Hf Hf O Hf O O O O Hf O Hf O O O O O Al O Al O Dy O Dy O", "tags": "1011100100000111101111000110011001011110001000101000001011010010000110101212212112111221121111211222112222122221212121221122122111121112222112121111111111", "positions_angstrom": [[5.96, 5.878, 13.344], [4.267, 9.809, 8.974], [2.472, 1.088, 12.042], [3.254, 2.386, 16.469], [0.98, 1.384, 12.622], [1.011, 0.326, 6.926], [6.202, 9.382, 7.053], [6.547, -0.001, 11.803], [4.406, 6.244, 7.395], [1.91, 1.123, 5.825], [3.037, 5.492, 7.786], [6.726, 3.792, 5.366], [10.164, 8.204, 6.814], [1.1, 6.356, 10.199], [8.487, 2.613, 17.069], [7.797, 9.499, 11.396], [7.98, 2.944, 12.015], [7.624, 4.59, 7.784], [2.725, 8.77, 10.531], [6.744, 0.578, 13.277], [3.645, 2.096, 12.35], [2.424, 0.8, 10.451], [8.337, 10.475, 8.044], [10.288, 6.881, 9.355], [7.386, 8.302, 9.092], [1.82, 3.941, 9.488], [6.612, 7.228, 11.331], [5.408, 3.419, 7.647], [9.9, 5.67, 8.349], [3.729, 8.982, 11.794], [5.798, 7.364, 12.73], [10.489, 1.35, 7.632], [3.357, 1.663, 6.352], [1.968, 5.034, 10.68], [8.288, 2.269, 6.712], [1.288, 4.27, 11.972], [3.511, 5.189, 11.101], [0.486, 6.239, 16.398], [7.79, 8.074, 10.617], [9.252, 4.658, 5.862], [2.946, 2.609, 7.633], [0.332, 9.541, 6.2], [4.18, 7.634, 12.536], [2.288, 4.052, 7.961], [7.985, 3.82, 6.393], [8.599, 2.178, 9.348], [7.529, 2.486, 10.552], [4.647, 9.438, 7.432], [2.758, 10.05, 9.493], [0.233, 6.815, 6.179], [1.908, 10.267, 8.151], [6.268, 4.406, 8.637], [8.918, 1.454, 7.95], [4.84, 5.424, 6.029], [1.693, 4.328, 13.523], [10.433, 8.205, 8.428], [2.776, 9.997, 12.749], [6.476, 3.738, 10.096], [7.622, 9.087, 7.707], [9.191, 7.249, 10.526], [4.16, 0.255, 6.579], [5.475, 5.844, 8.604], [0.561, 1.596, 14.203], [4.175, 7.852, 7.185], [10.364, 5.351, 6.817], [8.543, 8.26, 6.654], [1.026, 4.237, 6.96], [1.771, 6.521, 15.326], [6.385, 8.459, 13.725], [4.233, 2.712, 5.435], [6.556, 1.198, 10.687], [5.255, 3.833, 6.051], [8.656, 4.288, 14.875], [6.748, 0.606, 22.286], [6.872, 2.246, 18.209], [6.751, 4.106, 22.296], [1.497, 0.604, 22.287], [8.152, 0.49, 18.297], [2.792, 9.346, 21.918], [0.274, 9.3, 16.88], [6.718, 5.976, 18.241], [9.518, 2.354, 20.527], [5.589, 0.594, 18.656], [0.486, 2.344, 16.771], [5.77, 2.211, 16.542], [9.189, 7.606, 22.339], [6.796, 5.852, 20.334], [4.278, 3.967, 15.816], [6.056, 4.081, 18.719], [6.793, 9.356, 20.329], [1.868, 5.819, 18.23], [0.388, 0.65, 18.683], [2.78, 7.606, 18.104], [5.646, 7.625, 18.708], [6.797, 2.362, 20.332], [2.859, 5.605, 16.142], [9.773, 4.055, 16.645], [1.545, 5.85, 20.334], [2.795, 2.35, 21.92], [6.749, 7.607, 22.288], [6.898, 9.359, 18.253], [8.456, 5.441, 17.314], [8.044, 9.352, 21.913], [4.265, 9.348, 20.527], [0.131, 0.604, 20.813], [8.045, 2.352, 21.917], [5.959, 9.529, 16.493], [8.045, 5.853, 21.919], [2.793, 5.848, 21.922], [0.13, 7.603, 20.813], [3.938, 7.6, 22.344], [4.455, 0.633, 16.739], [3.943, 4.098, 22.346], [7.84, 7.233, 15.527], [5.379, 7.6, 20.816], [0.271, 7.515, 18.699], [4.267, 5.85, 20.534], [9.697, 0.644, 16.954], [1.496, 7.6, 22.289], [0.134, 4.103, 20.817], [2.924, 4.129, 18.36], [1.694, 9.207, 18.294], [9.189, 0.6, 22.338], [9.516, 9.354, 20.521], [5.713, 5.403, 16.476], [3.937, 0.595, 22.34], [1.547, 2.36, 20.333], [3.282, 4.196, 13.958], [0.321, 4.264, 18.499], [2.881, 0.382, 18.023], [7.068, 5.438, 14.995], [5.384, 4.102, 20.821], [2.036, 8.057, 15.02], [1.918, 2.356, 18.142], [1.349, 0.444, 14.982], [4.269, 2.352, 20.533], [1.543, 9.351, 20.33], [9.192, 4.101, 22.34], [5.378, 0.6, 20.814], [8.108, 7.754, 18.339], [9.476, 7.694, 16.951], [1.5, 4.103, 22.295], [8.481, 9.52, 16.157], [9.517, 5.853, 20.53], [3.93, 10.217, 15.172], [5.096, 9.789, 11.53], [7.07, 8.868, 15.252], [0.868, 3.219, 14.394], [2.453, 9.681, 14.562], [9.538, 1.366, 14.739], [7.666, 2.318, 14.051], [5.839, 3.678, 14.428], [4.782, 3.952, 12.287], [1.242, 5.81, 13.986]]}, "notes_on_the_results": {"known_limit": "Where our DFT code holds a lanthanide's 4f shell in the core, it uses pslibrary's PAW files with an added f projector. That projector was set by agreement with VASP, so a repeat in VASP isn't wholly independent. "}, "run_times": ["melt and quench of 2 cells with the learned potential PET-MAD, 64 runs (154 atoms): 1,965 to 4,939 s each on 4 vCPUs (AMD EPYC, Intel Xeon).", "r²SCAN relaxation in our DFT code, 126 runs (154 atoms): 100 to 594 s each on 16 vCPUs (AMD EPYC, Intel Xeon).", "HSE06 single point in our DFT code, 4 runs (154 atoms): 413 to 609 s each on 16 vCPUs (AMD EPYC)."]}